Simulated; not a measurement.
{"formula": "NiCoSb2S2", "space_group": "P2_1", "property": "plasma frequency and Fermi velocity", "method": {"name": "r²SCAN", "program": "The DFT code and BoltzTraP2 26.3.1", "known_error": "In our tests on 28 metals, its plasma frequencies missed the measured ones by 13% in the median and were mostly too high, most of all in the magnets Fe and FeSn, at 1.7 and 2.6 times the measured."}, "notes": ["BoltzTraP2 interpolated the bands from 732 irreducible k-points. The sums over the Fermi surface are at 300 K, without spin–orbit coupling. The plasma frequency is Drude's, unscreened. All electrons are taken to have one mean free path λ, which isn't calculated. Correlations that make electrons heavier are left out.", "These are the figures of the magnetic order that is given, and can change much with that order.", "The remaining notes are on the crystal's structure and ground state.", "r²SCAN can give a metal moments that are too large, or that the real one lacks, and can choose the wrong order."], "structure": {"cell": {"a": 5.905, "b": 5.903, "c": 5.901, "beta": 89.97}, "sites": [["Ni", "2a", 0.0175, 0, 0.2324], ["Co", "2a", 0.4843, 0.0338, 0.7333], ["Sb", "2a", 0.1299, 0.3937, 0.3744], ["Sb", "2a", 0.3781, 0.6462, 0.8781], ["S", "2a", 0.1247, 0.1356, 0.8661], ["S", "2a", 0.385, 0.8959, 0.3733]], "relaxed_in": "r²SCAN", "starting_structure": "a calculated one from the Materials Project"}, "values": {"plasma_frequency_eV": 1.58, "rms_fermi_velocity_1e5_m_per_s": 2.95, "resistivity_times_mean_free_path_1e-16_ohm_m2": 69.0, "lowest_plasma_frequency_eV": 1.47, "highest_plasma_frequency_eV": 1.65, "resistivity_times_mean_free_path_along_best_axis_1e-16_ohm_m2": 62.8, "resistivity_times_mean_free_path_along_worst_axis_1e-16_ohm_m2": 80.1, "spin_polarisation_of_current_percent": 100}, "ground_state": {"method": "r²SCAN", "program": "dft", "energy_above_hull_meV_per_atom": 20, "magnetic_order": "ferromagnetic"}, "notes_on_the_results": {"notes": ["The plasma frequency is 1.65 eV at 14° from [101], 1.60 along b and 1.47 at 14° from [10−1], with a root mean square of 1.58.", "The resistivity times λ is 62.8 × 10⁻¹⁶ Ω m² at 14° from [101], 66.3 along b and 80.1 at 14° from [10−1], with a harmonic mean of 69.0.", "The mean plasma frequency is 1.58 eV for the majority spin and 0.01 eV for the minority spin, which add in squares. In these sums the two spins have 0.19 and 0.00 states per eV and atom. With one relaxation time, the current's spin polarisation is 100%, in favour of the majority spin."]}, "run_times": {"this_property": ["r²SCAN single point with band energies, 6 runs (12 atoms, 432 k-points, spin-polarised): from 50 s (bands at 109 k-points) to 2.0 min (bands at 320 k-points) on 16 vCPUs (AMD EPYC), summing to 8.2 min.", "BoltzTraP2, band interpolation and Boltzmann transport, 3 runs (12 atoms, 6 bands): from 3 s (109 irreducible k-points) to 4 s (732 irreducible k-points) on 4 vCPUs (AMD EPYC), summing to 10 s.", "Together these used 2.2 vCPU-hours."]}}